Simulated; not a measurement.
{"formula": "Rb3Y2InO6", "space_group": "C2/m", "property": "band gap", "method": {"name": "HSE06, without phonons or spin–orbit coupling, but for the values that name the coupling", "program": "dft", "known_error": "In our tests on crystals other than halides to which it gave 4 to 6 eV, HSE06 missed 14 measured band gaps by 0.4 eV on average, nearly always too narrow, and 28 edges of absorption by as much, either way."}, "notes": ["Coordinates of k are in the reciprocal axes of the conventional cell."], "structure": {"cell": {"a": 5.948, "b": 10.301, "c": 6.789, "beta": 106.96}, "sites": [["Rb", "2a", 0, 0, 0], ["Rb", "4g", 0, 0.3351, 0], ["Y", "4h", 0, 0.1668, 0.5], ["In", "2d", 0, 0.5, 0.5], ["O", "4i", 0.2311, 0, 0.6766], ["O", "8j", 0.2227, 0.3362, 0.6767]], "relaxed_in": "r²SCAN", "starting_structure": "a calculated one from the Alexandria database"}, "values": {"band_gap_eV": 4.56, "gap_type": "indirect", "valence_top_at": "zone-boundary point k = (0, 1, 0.5)", "conduction_bottom_at": "Γ", "least_direct_gap_eV": 4.67, "least_direct_gap_at": "Γ", "band_gap_with_spin_orbit_eV": 4.56}, "ground_state": {"method": "r²SCAN", "program": "dft", "energy_above_hull_meV_per_atom": 26, "band_gap_eV": 3.7, "magnetic_order": "none"}, "notes_on_the_results": {"notes": ["Spin–orbit coupling doesn't change the gap in r²SCAN on this structure, and so is taken not to change HSE06's."]}, "run_times": {"this_property": ["HSE06 single point with band energies (12 atoms, 30 k-points, bands at 7 k-points): 11 s on 16 vCPUs (Intel Xeon).", "r²SCAN+SOC single point with band energies (12 atoms, 48 k-points, with a search for the band edges over many further k-points): 14 s on 16 vCPUs (Intel Xeon).", "Together these used 6.7 vCPU-minutes.", "Of these, the runs added for a study of the band edges with spin–orbit coupling (methods run: r²SCAN+SOC) used 3.7 vCPU-minutes.", "A calculation may also rest on runs that weren't added for it."]}}